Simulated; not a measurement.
{"formula": "Ni12AgSb3", "space_group": "P4/mmm", "property": "electric field gradients and quadrupole couplings", "method": {"name": "r²SCAN", "program": "our DFT code", "known_error": "In our tests on 74 crystals, none a known magnet or with a U, 83 quadrupole couplings lay typically 10% from the measured ones, but small ones can be far off, and in four salts with nearly degenerate d orbitals Fe's Mössbauer splittings were mostly 1.6 to 3 times too large."}, "notes": ["The gradients are for atoms at rest. Vzz is the tensor's principal value of largest size. A coupling is the size of eQVzz/h, for the isotope's tabulated quadrupole moment Q (Stone, IAEA, INDC(NDS)-0833, 2021). A site's number counts its element's sites in the structure's order.", "Spin–orbit coupling is left out, which can move the gradients at and beside Sb. In our tests it moved some heavy elements' by next to nothing, and Bi's in Bi₂Se₃ by over half.", "The gradients are those of the magnetic state, whose order, uneven filling of the orbitals or slight distortion can give a site a gradient or an asymmetry that the structure's symmetry forbids. Where it makes a site's atoms differ, the largest is given. An NQR line leaves out the hyperfine field of that order, which would split it.", "The remaining notes are on the crystal's structure and ground state.", "r²SCAN can give a metal moments that are too large, or that the real one lacks, and can choose the wrong order."], "caution": "Some of these results are doubtful; see the notes after them.", "values": {"sites": {"Ni1": {"Vzz_1e21_V_per_m2": 4.93, "asymmetry": 0.0, "isotope": "61Ni", "quadrupole_coupling_size_MHz": 19.3, "highest_NQR_line_MHz": 9.65}, "Ni2": {"Vzz_1e21_V_per_m2": -5.24, "asymmetry": 0.0, "isotope": "61Ni", "quadrupole_coupling_size_MHz": 20.5, "highest_NQR_line_MHz": 10.3}, "Ni3": {"Vzz_1e21_V_per_m2": -5.52, "asymmetry": 0.0, "isotope": "61Ni", "quadrupole_coupling_size_MHz": 21.6, "highest_NQR_line_MHz": 10.8}, "Ni4": {"Vzz_1e21_V_per_m2": -1.37, "asymmetry": 0.86, "isotope": "61Ni", "quadrupole_coupling_size_MHz": 5.37, "highest_NQR_line_MHz": 2.99}, "Ni5": {"Vzz_1e21_V_per_m2": -5.34, "asymmetry": 0.04, "isotope": "61Ni", "quadrupole_coupling_size_MHz": 20.9, "highest_NQR_line_MHz": 10.5}, "Ag": {"Vzz_1e21_V_per_m2": 1.57, "asymmetry": 0.0}, "Sb1": {"Vzz_1e21_V_per_m2": 0.5, "asymmetry": 0.0, "Vzz_axis": "along c", "isotope": "121Sb", "quadrupole_coupling_size_MHz": 6.56, "highest_NQR_line_MHz": 1.97}, "Sb2": {"Vzz_1e21_V_per_m2": 0.09, "asymmetry": 0.0, "Vzz_axis": "along c", "isotope": "121Sb", "quadrupole_coupling_size_MHz": 1.18, "highest_NQR_line_MHz": 0.355}}}, "structure": {"cell": {"a": 3.691, "c": 14.64}, "sites": [["Ni", "1a", 0, 0, 0], ["Ni", "1b", 0, 0, 0.5], ["Ni", "2g", 0, 0, 0.2537], ["Ni", "4i", 0, 0.5, 0.1238], ["Ni", "4i", 0, 0.5, 0.3748], ["Ag", "1c", 0.5, 0.5, 0], ["Sb", "1d", 0.5, 0.5, 0.5], ["Sb", "2h", 0.5, 0.5, 0.2446]], "relaxed_in": "r²SCAN", "starting_structure": "a guess, made by putting other elements into a known structure and scaling its cell"}, "ground_state": {"method": "r²SCAN", "program": "our DFT code", "energy_above_hull_meV_per_atom": 84, "magnetic_order": "ferromagnetic", "kind_of_order_is_decided_in_this_method": false}, "notes_on_the_results": {"notes": ["At Sb2, a coarser mesh of k-points changes the gradient by 7%.", "By Löwdin's projections, Sb1's p orbital along the axis of Vzz holds 1.19 electrons, and the two across it 1.20 each on average; Sb2's p orbital along the axis of Vzz holds 1.21 electrons, and the two across it 1.20 each on average. These counts move charge from anions to cations, so they compare only between sites with like neighbours, and to about 0.03 electron. In our tests an imbalance of under 0.2 electron followed the gradient poorly.", "The gradient at Ni1, Ni2, Ni3, Ni4 and Ni5 is less sure than the known error says. In our repeats of gradients over 0.3 × 10²¹ V/m² that passed our other checks, our DFT code's and VASP's sizes differed by over a quarter at 17 of 48 sites of Ni and 12 of 44 of Ir, against 4% of all others.", "At Ni1, Ni2, Ni3, Ni4, Ni5 and Ag, a coarser mesh of k-points may change the gradient by up to a quarter, or by 0.04 × 10²¹ V/m² where it is small.", "Where the asymmetry is near 1, Vzz's sign and axis say little.", "The remaining notes are on the crystal's structure and ground state.", "The magnetic order is undecided, since the lowest states are too close to rank with confidence."]}, "run_times": {"this_property": ["Our DFT code, r²SCAN single point with electric field gradients, 2 runs (16 atoms, spin-polarised): 97 s (484 k-points) and 1.8 min (864 k-points) on 16 vCPUs (Intel Xeon).", "Our DFT code, r²SCAN single point (16 atoms, 1,296 k-points, spin-polarised): 3.4 min on 16 vCPUs (Intel Xeon).", "Together these used 1.8 vCPU-hours."]}}